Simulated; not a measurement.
{"formula": "UO3", "space_group": "P2_1", "property": "formation and cohesive energy", "units": {"formation energy": "eV per atom", "cohesive energy": "eV per atom"}, "notes": ["These energies are for 0 K, without zero-point motion, and without spin–orbit coupling unless their method names it.", "The starting structure is a calculated one from the Materials Project, with 40 atoms in the primitive cell.", "A method without structure_from relaxed the crystal itself. Its time sums all of its runs on this crystal, with any search of magnetic orders. A method with structure_from starts from that ground state, whose runs its time leaves out, and so does one with relaxed_again_from, which then relaxes the crystal by its own method. Runs on elements and free atoms, which many crystals share, are mostly left out too. Machines differ, so like runs' times can differ severalfold. K-points are counted before symmetry."], "caution": "Some of these results are doubtful; see the notes after them.", "calculated": {"learned potentials": [{"method": "MACE-MPA-0 (a learned potential that was trained on PBE), at its own relaxed structure and not DFT's", "program": "UPET 0.3.1; MACE 0.3.16; ASE 3.30", "qualified_as": {"formation energy": "in space group P2_1/m"}, "values": {"formation energy": -2.884}, "vCPU_hours": 0.71, "longest_run": "The learned potentials MACE-MPA-0, PET-OMat and PET-OMATPES, relaxation in each (40 atoms): 1.8 min on 4 vCPUs (AMD EPYC)", "time_is_shared_with": ["PET-OMATPES", "PET-OMat"]}, {"method": "PET-OMat (a learned potential that was trained on PBE), at its own relaxed structure and not DFT's", "program": "UPET 0.3.1; MACE 0.3.16; ASE 3.30", "qualified_as": {"formation energy": "in space group P2_1/m"}, "values": {"formation energy": -2.996}, "vCPU_hours": 0.71, "longest_run": "The learned potentials MACE-MPA-0, PET-OMat and PET-OMATPES, relaxation in each (40 atoms): 1.8 min on 4 vCPUs (AMD EPYC)", "time_is_shared_with": ["PET-OMATPES", "MACE-MPA-0"]}, {"method": "PET-OMATPES (a learned potential that was trained on r²SCAN), at its own relaxed structure and not DFT's", "program": "UPET 0.3.1; MACE 0.3.16; ASE 3.30", "qualified_as": {"formation energy": "in space group P2_1/m"}, "values": {"formation energy": -3.172}, "vCPU_hours": 0.71, "longest_run": "The learned potentials MACE-MPA-0, PET-OMat and PET-OMATPES, relaxation in each (40 atoms): 1.8 min on 4 vCPUs (AMD EPYC)", "time_is_shared_with": ["PET-OMat", "MACE-MPA-0"]}], "the local density approximation": [{"method": "LDA", "program": "our DFT code", "notes": ["Its PAW files were made for PBE, and in tests two programs' LDA formation energies typically differed by 0.01 eV per atom, and by 0.02 in oxides."], "caution": "Some of these results are doubtful; see the notes after them.", "values": {"formation energy": -3.16}, "vCPU_hours": 5.4, "longest_run": "Our DFT code, LDA relaxation (40 atoms, 20 k-points, 17 steps): 7.5 min on 16 vCPUs (Intel Xeon)"}], "GGAs": [{"method": "BLYP", "program": "our DFT code", "caution": "Some of these results are doubtful; see the notes after them.", "values": {"formation energy": -3.159}, "vCPU_hours": 4.9, "longest_run": "Our DFT code, BLYP relaxation, unconverged (40 atoms, 12 k-points, 30 steps): 4.8 min on 16 vCPUs (AMD EPYC)"}, {"method": "PBE", "program": "VASP 6.6.1", "values": {"formation energy": -2.972}}, {"method": "PBE", "program": "our DFT code", "values": {"formation energy": -2.961}, "vCPU_hours": 5.1, "longest_run": "Our DFT code, PBE relaxation (40 atoms, 20 k-points, 13 steps): 6.7 min on 16 vCPUs (Intel Xeon)"}, {"method": "PBEsol", "program": "our DFT code", "values": {"formation energy": -2.941}, "vCPU_hours": 6.7, "longest_run": "Our DFT code, PBEsol relaxation (40 atoms, 20 k-points, 14 steps): 6.9 min on 16 vCPUs (Intel Xeon)"}, {"method": "PBEsol", "program": "VASP 6.6.1", "values": {"formation energy": -2.96}}, {"method": "revPBE", "program": "our DFT code", "caution": "Some of these results are doubtful; see the notes after them.", "values": {"formation energy": -2.856}, "vCPU_hours": 5.1, "longest_run": "Our DFT code, revPBE relaxation (40 atoms, 12 k-points, 26 steps): 6.8 min on 16 vCPUs (AMD EPYC)"}, {"method": "RPBE", "program": "our DFT code", "caution": "Some of these results are doubtful; see the notes after them.", "values": {"formation energy": -2.869}, "vCPU_hours": 5.3, "longest_run": "Our DFT code, RPBE relaxation (40 atoms, 20 k-points, 22 steps): 11 min on 16 vCPUs (Intel Xeon)"}], "GGAs with dispersion forces": [{"method": "BEEF-vdW", "program": "VASP 6.6.1", "values": {"formation energy": -2.977}}, {"method": "optB86b-vdW", "program": "VASP 6.6.1", "values": {"formation energy": -3.063}}, {"method": "optB88-vdW", "program": "VASP 6.6.1", "values": {"formation energy": -3.177}}, {"method": "PBE+D3", "program": "our DFT code", "values": {"formation energy": -2.921}, "vCPU_hours": 4.1, "longest_run": "Our DFT code, PBE+D3 relaxation (40 atoms, 20 k-points, 10 steps): 3.5 min on 16 vCPUs (Intel Xeon)"}, {"method": "rev-vdW-DF2", "program": "VASP 6.6.1", "values": {"formation energy": -3.051}}, {"method": "revPBE+D3", "program": "our DFT code", "values": {"formation energy": -2.795}, "vCPU_hours": 3.8, "longest_run": "Our DFT code, revPBE+D3 relaxation (40 atoms, 20 k-points, 16 steps): 4.5 min on 16 vCPUs (AMD EPYC)"}, {"method": "rVV10", "program": "VASP 6.6.1", "values": {"formation energy": -3.183}}, {"method": "vdW-DF-cx", "program": "VASP 6.6.1", "values": {"formation energy": -2.973}}, {"method": "vdW-DF2", "program": "VASP 6.6.1", "values": {"formation energy": -3.373}, "notes_on_the_results": {"notes": ["Its relaxed structure has space group P2_1/m, to within 0.1 Å."]}}, {"method": "vdW-DF3-opt2", "program": "VASP 6.6.1", "values": {"formation energy": -3.08}}, {"method": "BEEF-vdW, with its ensemble's spread", "program": "VASP 6.6.1", "relaxed_again_from": "r²SCAN", "uncertainty_of_the_calculation": {"formation energy": 0.3}, "values": {"formation energy": -2.977}}], "meta-GGAs": [{"method": "LAK", "program": "VASP 6.6.1", "values": {"formation energy": -3.291}, "notes_on_the_results": {"notes": ["Its formation energy is from distorted γ-U (space group Fmmm, antiferromagnetic in LAK, unlike the real metal; LAK puts this form 40 meV per atom lower than α-U) and O₂ molecules."]}}, {"method": "MS2", "program": "VASP 6.6.1", "values": {"formation energy": -2.896}}, {"method": "revTPSS", "program": "VASP 6.6.1", "notes": ["In our tests this functional took one or more elements, which it isn't run on, to energies that seem too low by over 0.1 eV per atom. A compound could do the same."], "values": {"formation energy": -2.859}}, {"method": "r²SCAN", "program": "our DFT code", "values": {"formation energy": -3.165, "cohesive energy": 6.66}, "vCPU_hours": 6.4, "longest_run": "Our DFT code, r²SCAN relaxation (40 atoms, 20 k-points, 10 steps): 5.5 min on 16 vCPUs (Intel Xeon)"}, {"method": "r²SCAN", "program": "VASP 6.6.1", "values": {"formation energy": -3.186, "cohesive energy": 6.68}}, {"method": "r²SCAN+D3", "program": "our DFT code", "values": {"formation energy": -3.148}, "vCPU_hours": 5.3, "longest_run": "Our DFT code, r²SCAN+D3 relaxation (40 atoms, 20 k-points, 11 steps): 5.0 min on 16 vCPUs (AMD EPYC)"}, {"method": "r²SCAN+D4", "program": "our DFT code", "values": {"formation energy": -3.182}, "vCPU_hours": 6.5, "longest_run": "Our DFT code, r²SCAN+D4 relaxation (40 atoms, 12 k-points, 13 steps): 7.7 min on 16 vCPUs (Intel Xeon)"}, {"method": "r²SCAN+rVV10", "program": "our DFT code", "caution": "Some of these results are doubtful; see the notes after them.", "values": {"formation energy": -3.166, "cohesive energy": 6.8}, "vCPU_hours": 8.7, "longest_run": "Our DFT code, r²SCAN+rVV10 relaxation (40 atoms, 20 k-points, 11 steps): 4.5 min on 16 vCPUs (AMD EPYC)"}, {"method": "SCAN", "program": "VASP 6.6.1", "notes": ["In our first four compounds of uranium, SCAN in VASP lay unusually far from r²SCAN, by 0.6 to 0.9 eV per U and 3 to 5% in volume. We haven't checked whether that comes from the functional or from its PAW file, which was made for PBE."], "caution": "Some of these results are doubtful; see the notes after them.", "values": {"formation energy": -3.101}}, {"method": "r²SCAN+rVV10, corrected for spin–orbit coupling", "program": "our DFT code", "structure_from": "r²SCAN+rVV10", "spin_orbit_shift_from": {"formation energy": "r²SCAN+rVV10+SOC in our DFT code"}, "caution": "Some of these results are doubtful; see the notes after them.", "values": {"formation energy": -3.202}, "vCPU_hours": 2.0, "longest_run": "Our DFT code, r²SCAN+rVV10+SOC single point with band energies (40 atoms, 12 k-points, bands at 15 k-points): 7.5 min on 16 vCPUs (AMD EPYC)"}, {"method": "r²SCAN, corrected for spin–orbit coupling", "program": "our DFT code", "structure_from": "r²SCAN", "spin_orbit_shift_from": {"formation energy": "r²SCAN+SOC in our DFT code"}, "values": {"formation energy": -3.201}, "vCPU_hours": 1.8, "longest_run": "Our DFT code, r²SCAN+SOC single point with band energies (40 atoms, 12 k-points, bands at 12 k-points): 6.6 min on 16 vCPUs (AMD EPYC)"}], "hybrid functionals": [{"method": "B3LYP", "program": "our DFT code", "notes": ["Elemental U has several states of the f electrons in B3LYP, and we haven't checked that the lowest is found. So a formation energy is less sure than usual."], "values": {"formation energy": -3.421}, "vCPU_hours": 20, "longest_run": "Our DFT code, B3LYP relaxation (40 atoms, 10 k-points, 10 steps): 35 min on 16 vCPUs (AMD EPYC)"}, {"method": "HSE06", "program": "our DFT code", "notes": ["Elemental U has several states of the f electrons in HSE06, and we haven't checked that the lowest is found. So a formation energy is less sure than usual."], "values": {"formation energy": -3.211}, "vCPU_hours": 25, "longest_run": "Our DFT code, HSE06 relaxation (40 atoms, 10 k-points, 10 steps): 43 min on 16 vCPUs (AMD EPYC)"}, {"method": "HSE06+D3", "program": "our DFT code", "notes": ["Elemental U has several states of the f electrons in HSE06+D3, and we haven't checked that the lowest is found. So a formation energy is less sure than usual."], "caution": "Some of these results are doubtful; see the notes after them.", "values": {"formation energy": -3.074}, "vCPU_hours": 21, "longest_run": "Our DFT code, HSE06+D3 relaxation (40 atoms, 10 k-points, 10 steps): 35 min on 16 vCPUs (Intel Xeon)"}, {"method": "HSEsol", "program": "our DFT code", "notes": ["Elemental U has several states of the f electrons in HSEsol, and we haven't checked that the lowest is found. So a formation energy is less sure than usual."], "values": {"formation energy": -3.222}, "vCPU_hours": 21, "longest_run": "Our DFT code, HSEsol relaxation (40 atoms, 10 k-points, 9 steps): 31 min on 16 vCPUs (AMD EPYC)"}, {"method": "PBE0", "program": "our DFT code", "notes": ["Elemental U has several states of the f electrons in PBE0, and we haven't checked that the lowest is found. So a formation energy is less sure than usual."], "values": {"formation energy": -3.25}, "vCPU_hours": 25, "longest_run": "Our DFT code, PBE0 relaxation (40 atoms, 10 k-points, 10 steps): 52 min on 16 vCPUs (Intel Xeon)"}, {"method": "r²SCAN0", "program": "our DFT code", "notes": ["Elemental U has several states of the f electrons in r²SCAN0, and we haven't checked that the lowest is found. So a formation energy is less sure than usual."], "values": {"formation energy": -3.385}, "vCPU_hours": 23, "longest_run": "Our DFT code, r²SCAN0 relaxation (40 atoms, 10 k-points, 11 steps): 47 min on 16 vCPUs (AMD EPYC)"}, {"method": "r²SCANh", "program": "our DFT code", "notes": ["Elemental U has several states of the f electrons in r²SCANh, and we haven't checked that the lowest is found. So a formation energy is less sure than usual."], "values": {"formation energy": -3.252}, "vCPU_hours": 19, "longest_run": "Our DFT code, r²SCANh relaxation (40 atoms, 10 k-points, 8 steps): 31 min on 16 vCPUs (AMD EPYC)"}, {"method": "HSE06, corrected for spin–orbit coupling", "program": "our DFT code", "structure_from": "HSE06", "spin_orbit_shift_from": {"formation energy": "r²SCAN+SOC in our DFT code"}, "notes": ["Elemental U has several states of the f electrons in HSE06, and we haven't checked that the lowest is found. So a formation energy is less sure than usual."], "values": {"formation energy": -3.246}, "vCPU_hours": 7.0, "longest_run": "Our DFT code, HSE06+SOC single point with band energies (40 atoms, 6 k-points, bands at 1 k-point): 10 min on 32 vCPUs (AMD EPYC)"}]}, "without_a_value": [{"methods": ["AM05 in VASP"], "why": "It ran, and gave no value of this that we count. Its report says: Elemental O couldn't be calculated in AM05, so there is no formation energy."}, {"methods": ["r²SCAN in ABINIT"], "why": "Our set-up doesn't run it."}, {"methods": ["r²SCAN-L in VASP"], "why": "Our set-up doesn't run it."}, {"methods": ["OFR2 in VASP"], "why": "Our set-up doesn't run it."}, {"methods": ["AFQMC on cohesion, on r²SCAN in our DFT code"], "why": "Our set-up doesn't run it: This set-up of AFQMC has no energy for a free atom of U."}, {"methods": ["diffusion Monte Carlo on cohesion, on r²SCAN in our DFT code"], "why": "Our set-up doesn't run it: This tool has no energy for a free atom of U."}, {"methods": ["the RPA on formation and cohesion, on r²SCAN in our DFT code"], "why": "Our set-up doesn't run it: For the cell of this crystal, with 40 atoms in 617 Å³, one of the RPA's runs could outlast the 20 hours on 32 vCPUs that a run is given here. The time also goes by a cell's electrons and its symmetry."}], "notes_on_the_results": {"notes_on_several_methods": [{"methods": ["LDA", "BLYP", "revPBE", "RPBE", "r²SCAN+rVV10", "SCAN", "r²SCAN+rVV10, corrected for spin–orbit coupling", "HSE06+D3"], "note": "Its relaxation moved far from the starting structure, so its bonding may differ from the real crystal's."}, {"methods": ["PBE", "PBEsol", "BEEF-vdW", "optB86b-vdW", "optB88-vdW", "PBE+D3", "rev-vdW-DF2", "revPBE+D3", "rVV10", "vdW-DF-cx", "vdW-DF3-opt2", "BEEF-vdW, with its ensemble's spread", "LAK", "MS2", "revTPSS", "r²SCAN", "r²SCAN+D3", "r²SCAN+D4", "r²SCAN, corrected for spin–orbit coupling", "B3LYP", "HSE06", "HSEsol", "PBE0", "r²SCAN0", "r²SCANh", "HSE06, corrected for spin–orbit coupling"], "note": "Its relaxed structure has space group P2_1/m."}]}}